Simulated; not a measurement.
{"formula": "Ti4NbN2", "space_group": "R-3m", "property": "relaxed structure and formation energy", "method": {"name": "r²SCAN", "program": "dft", "known_error": "On compounds other than oxides and halides in our tests, it missed measured formation enthalpies by 0.06 eV per atom and volumes by 1.6% on average. Its competing phases and elements may have used any of our builds. Put on one zero, their energies agreed within 0.13 meV per atom in nine of ten, but about one magnetic run in fifty ended in another state."}, "notes": ["A learned potential took the relaxation's first steps, and DFT finished it. No distortion of lower symmetry was looked for, except any that an order of spins or orbitals brings, so the crystal may be unstable against one.", "The hull is built from a list of measured and predicted phases of these elements, in the same method. Most of those were relaxed by a learned potential and then loosely by DFT, which in a few left the potential's cell as it was.", "In our tests the cohesive energies of 22 transition metals missed by 0.4 eV per atom on average, and a compound carries its elements' errors in proportion.", "The states at the Fermi level are averaged over about 0.1 eV.", "A label such as Ti1 counts that element's sites, in the structure's order.", "The formation energy is relative to ω-Ti (lower in r²SCAN than its usual form), bcc Nb and N₂ molecules.", "Our list of phases has no other structure of this formula, so none was compared."], "caution": "Some of these results are doubtful; see the notes after them.", "values": {"formation_energy_eV_per_atom": -1.168, "energy_above_hull_meV_per_atom": 81, "cohesive_energy_eV_per_atom": 6.13, "band_gap_eV": 0.0, "states_at_fermi_level_per_eV_per_atom": 0.55, "unenhanced_sommerfeld_coefficient_mJ_per_K2_per_mol_of_atoms": 1.3, "density_g_per_cm3": 5.58, "volume_Å3_per_atom": 13.27, "magnetic_order": "ferromagnetic", "kind_of_order_is_decided_in_this_method": false, "net_moment_μB_per_formula_unit": 0.96, "dimensions_of_bonding": 3, "is_polar": false, "nearest_neighbours_Å": {"Ti–N": 2.06, "Nb–Nb": 2.97}, "neighbours": {"Ti1": "3 N at 2.08 Å and 12 Ti (3 at 2.89, 6 at 2.97 and 3 at 3.02 Å)", "Ti2": "3 N at 2.06 Å, 9 Ti (3 at 2.89 and 6 at 2.97 Å) and 3 Nb at 3.03 Å", "Nb": "6 Nb at 2.97 Å and 6 Ti at 3.03 Å [cuboctahedron]", "N": "6 Ti (3 at 2.06 and 3 at 2.08 Å) [NTi₆ octahedron]"}, "lowest_mixture_of_other_formulas": [{"formula": "Ti2N", "space_group": "P4_2/mnm", "share_of_atoms": 0.857, "formation_energy_eV_per_atom": -1.458, "structure_is_from": "the Materials Project"}, {"formula": "Nb", "share_of_atoms": 0.143}], "energy_above_that_mixture_meV_per_atom": 81}, "structure": {"cell": {"a": 2.973, "c": 36.418}, "sites": [["Ti", "6c", 0, 0, 0.1325], ["Ti", "6c", 0, 0, 0.4018], ["Nb", "3a", 0, 0, 0], ["N", "6c", 0, 0, 0.2333]], "relaxed_in": "r²SCAN", "before_relaxation": {"source": "a calculated one from the Alexandria database", "space_group": "R-3m", "cell": {"a": 2.984, "c": 36.455}, "sites": [["Ti", "6c", 0, 0, 0.1329], ["Ti", "6c", 0, 0, 0.4019], ["Nb", "3a", 0, 0, 0], ["N", "6c", 0, 0, 0.2335]]}}, "notes_on_the_results": {"notes": ["Through its 3 N, each Ti shares edges with 3 Ti, and corners with 9 Ti (Ti–N–Ti 91 to 179°). That count leaves out Nb.", "The magnetic order is undecided, since the lowest states are too close to rank with confidence. DFT often gives a metal weak moments that the real one lacks, so this one's may not be real."]}, "run_times": {"relaxation_and_ground_state": ["The learned potential PET-MAD, first guess at the structure, which DFT may not use (7 atoms): 11 s on 4 vCPUs (Intel Xeon).", "r²SCAN single point, 9 runs: from 8 s (7 atoms, 361 k-points, light settings) to 19 s (7 atoms, 361 k-points, spin-polarised, light settings) on 4 vCPUs, summing to 1.8 min.", "r²SCAN single point, 7 runs (spin-polarised): from 8 s (7 atoms, 1,323 k-points) to 39 s (14 atoms, 625 k-points) on 16 vCPUs, summing to 2.0 min.", "r²SCAN relaxation (7 atoms, 400 k-points, spin-polarised, 5 steps): 8 s on 16 vCPUs (AMD EPYC).", "r²SCAN relaxation (7 atoms, 400 k-points, 5 steps): 11 s on 4 vCPUs (AMD EPYC).", "r²SCAN single point with band energies (7 atoms, 1,250 k-points, bands at 254 k-points, spin-polarised): 15 s on 16 vCPUs (AMD EPYC).", "Together these used 47 vCPU-minutes."]}}